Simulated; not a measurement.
{"formula": "Cs2Au2TiTe4", "space_group": "C222", "property": "spin–orbit splittings at the band edges", "method": {"name": "r²SCAN with spin–orbit coupling", "program": "dft", "known_error": "In our tests on 11 semiconductors with no atom heavier than tellurium, r²SCAN's split-off energies were typically 5% under the measured ones (in Carrier and Wei, arXiv:cond-mat/0403409), while its gaps are usually too narrow, and its spin splittings have had only one test against measurement (Sakano et al., arXiv:1205.3005)."}, "notes": ["The bands, and so the gap, were made self-consistent with spin–orbit coupling, with no atom moved.", "Coordinates of k are in the reciprocal axes of the conventional cell.", "The remaining notes are on the crystal's structure and ground state.", "Without spin–orbit coupling, a narrow gap in r²SCAN+rVV10 of a compound of Sb, Te, Hg or Tl can be too wide as well as too narrow."], "structure": {"cell": {"a": 6.373, "b": 15.081, "c": 6.364}, "sites": [["Cs", "4k", 0.25, 0.25, 0.2618], ["Au", "2a", 0, 0, 0], ["Au", "2c", 0.5, 0, 0.5], ["Ti", "2b", 0, 0.5, 0], ["Te", "8l", 0.238, 0.396, 0.7633]], "relaxed_in": "r²SCAN+rVV10", "starting_structure": "a calculated one from the Open Quantum Materials Database"}, "values": {"r²SCAN_gap_without_the_coupling_eV": 0.96, "r²SCAN_gap_with_the_coupling_eV": 0.94, "valence_top_at": "near k = (0.5, 0.17, 0.5)", "conduction_bottom_at": "near k = (0.02, 0.98, 0)", "valence_spin_splitting_meV": 21, "valence_spin_splitting_coefficient_α_eV_Å": 0.12, "conduction_spin_splitting_meV": 13, "conduction_spin_splitting_coefficient_α_eV_Å": 0.32}, "ground_state": {"method": "r²SCAN+rVV10", "program": "dft", "energy_above_hull_meV_per_atom": 0, "magnetic_order": "none"}, "notes_on_the_results": {"notes": ["Without the coupling, neither edge is a threefold level that lies clear of the other bands, so no split-off energy is given.", "Spins at the valence edge: the band's two branches lie 21 meV apart. The edge lies 0.139 Å⁻¹ from the zone-boundary point k = (0.5, 0.5, 0.5), where time reversal makes them meet, and 10 meV higher than the band there. Near that point they part by 2αk, with a linear coefficient α of 0.12 eV Å along [0 1 0], 0.09 along [0 0 1], and 0.07 at right angles to both. The spins mix Rashba's pattern with a radial one. Their component along any one axis makes up at most 54% of their squared length, with each direction of k weighted by its splitting squared. The points that are equivalent to it, or nearly, have other axes, and over them all the share is 36%. Rashba's pattern makes up 33% of the spins' squared length, with the same weights.", "Spins at the conduction edge: the band's two branches lie 13 meV apart. The edge lies 0.022 Å⁻¹ from the zone-boundary point k = (0, 1, 0), where time reversal makes them meet, and 2.9 meV lower than the band there. Near that point they part by 2αk, with a linear coefficient α of 0.32 eV Å along [1 0 0], 0.23 along [0 0 1], and next to nothing at right angles to both. The spins turn the opposite way to k as k goes round the point, in Dresselhaus's pattern. Their component along any one axis makes up at most 65% of their squared length, with each direction of k weighted by its splitting squared. Rashba's pattern makes up 0% of the spins' squared length, with the same weights."]}, "run_times": {"this_property": ["r²SCAN single point, 2 runs (9 atoms): 11 s (36 k-points) and 19 s (128 k-points) on 4 vCPUs (Intel Xeon).", "r²SCAN single point with band energies (9 atoms, 72 k-points, bands at 96 k-points): 18 s on 16 vCPUs (Intel Xeon).", "r²SCAN single point with band energies, 2 runs (9 atoms, 72 k-points): 14 s (bands at 7 k-points) and 22 s (bands at 21 k-points) on 4 vCPUs (Intel Xeon).", "r²SCAN+SOC single point with band energies (9 atoms, 75 k-points, with a search for the band edges over many further k-points): 54 s on 16 vCPUs (AMD EPYC).", "Together these used 24 vCPU-minutes."]}}